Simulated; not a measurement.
{"formula": "TlErMgBr6", "space_group": "P-31c", "property": "electric field gradients and quadrupole couplings", "method": {"name": "r²SCAN+rVV10", "program": "our DFT code", "known_error": "In our tests on 74 crystals, 83 quadrupole couplings of various elements lay typically 10% from the measured ones, and within 25% four times in five, though small ones can be far off."}, "notes": ["The gradients are for atoms at rest. Vzz is the tensor's principal value of largest size. A coupling is the size of eQVzz/h, for the isotope's tabulated quadrupole moment Q (Stone, IAEA, INDC(NDS)-0833, 2021).", "Spin–orbit coupling is left out, which can move the gradients at and beside Tl. In our tests it moved some heavy elements' by next to nothing, and Bi's in Bi₂Se₃ by over half.", "We haven't compared a gradient at Tl with measurement, so the known error doesn't cover it.", "Any hyperfine field from the 4f moments of Er is left out.", "The remaining notes are on the crystal's structure and ground state.", "Er is calculated as trivalent, with its 4f electrons held in the core, so their moment and levels are left out. Its PAW file is pslibrary's, regenerated with an added f projector that was set by agreement with VASP.", "The gap in r²SCAN+rVV10 is usually too narrow, but the 4f levels that are left out, above all Pr's and Tb's, can really lie inside a wide gap, and make the real one narrower still.", "With spin–orbit coupling a gap in r²SCAN+rVV10 is usually too narrow, so it needn't be nearer the real one than the gap without.", "The ground state's values with spin–orbit coupling are our DFT code's without it, plus the changes that VASP finds in r²SCAN, since our DFT code can't add it with our PAW files that hold 4f electrons in the core."], "caution": "The crystal's structure or ground state is in some doubt; see the notes after the results.", "values": {"sites": {"Tl": {"Vzz_1e21_V_per_m2": -2.1, "asymmetry": 0.0}, "Er": {"Vzz_1e21_V_per_m2": null}, "Mg": {"Vzz_1e21_V_per_m2": -0.114, "asymmetry": 0.0, "isotope": "25Mg", "quadrupole_coupling_size_MHz": 0.549, "highest_NQR_line_MHz": 0.165}, "Br": {"Vzz_1e21_V_per_m2": -10.7, "asymmetry": 0.07, "Vzz_axis": "at 86° to its shortest bond (to Mg)", "isotope": "79Br", "quadrupole_coupling_size_MHz": 80.2, "highest_NQR_line_MHz": 40.1}}}, "structure": {"cell": {"a": 7.044, "c": 13.965}, "sites": [["Tl", "2b", 0, 0, 0], ["Er", "2c", "1/3", "2/3", 0.25], ["Mg", "2d", "2/3", "1/3", 0.25], ["Br", "12i", 0.0092, 0.3784, 0.6373]], "relaxed_in": "r²SCAN+rVV10", "starting_structure": "a calculated one from the Alexandria database"}, "ground_state": {"method": "r²SCAN+rVV10", "program": "our DFT code", "energy_above_hull_meV_per_atom": 25, "magnetic_order_without_4f_moments": "none"}, "notes_on_the_results": {"notes": ["In 10²¹ V/m², Vzz comes out as +0.49 (asymmetry 0.00) at Er. That isn't given as a value, since the 4f electrons are frozen as a round shell, which leaves out their own gradient.", "Among the atoms of Br, Vzz lies along 6 different directions.", "By Löwdin's projections, Br's p orbital along the axis of Vzz holds 1.90 electrons, and the two across it 1.80 each on average. These counts move charge from anions to cations, so they compare only between sites with like neighbours, and to about 0.03 electron. In our tests an imbalance of under 0.2 electron followed the gradient poorly.", "The remaining notes are on the crystal's structure and ground state.", "The ground state's band edges weren't searched for again with spin–orbit coupling, so its gap with that may be too wide."]}, "run_times": {"this_property": ["Our DFT code, r²SCAN+rVV10 single point with electric field gradients (18 atoms, 75 k-points): 14 s on 16 vCPUs (Intel Xeon).", "Our DFT code, r²SCAN+rVV10 single point (18 atoms, 75 k-points): 18 s on 16 vCPUs (Intel Xeon).", "Together these used 8.5 vCPU-minutes."]}}